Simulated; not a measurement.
{"formula": "Hf2MnCo", "space_group": "Fm-3m", "property": "orbital make-up of the electronic states", "method": {"name": "r²SCAN, with Löwdin's projections of the states", "program": "our DFT code", "known_error": "In our tests on 61 crystals, our DFT code and VASP agreed within 0.05 eV on a centre and 1 point on a share nine times in ten, but another choice of orbitals often changes a share by 10 to 60% of itself, and typically moves a centre by 0.1 eV, or by 0.3 for an early metal's d and 0.7 for a metal's p."}, "notes": ["Our DFT code projects the states on free atoms' orbitals, made orthogonal by Löwdin's method, and our own script averages over energy, so counts and shares are approximate.", "A shell's centre is the mean energy of the middle 80% of its filled states, over all its element's atoms, and its marks are the means around their 10% and 90% points. Its count includes its share of the bonds, so a formally empty shell has one too.", "Energies are from the Fermi level, and states are counted down to −12 eV, or −17 for Hf 5d. A shell may have gaps between its marks, so its centre is a mean and needn't be a level. Weight in a distant band can pull a mark far out, and the centre too.", "Densities of states are of both spins, and are converged to about 5%, except beside narrow peaks and in dips. Those at the Fermi level are averaged over about 0.1 eV, so beside a steep edge they take in its tail.", "The rest of the states lies in shells that aren't named, such as most elements' outer s, or in no orbital, as between the atoms. Most metals' empty p shells aren't projected on, so their neighbours' counts and shares take in part of that weight.", "These states are calculated without spin–orbit coupling, which would split Hf 5d.", "The remaining notes are on the crystal's structure and ground state.", "r²SCAN puts the magnetic metals Cr, Fe and Co too low in energy beside many of their compounds, so one that has been made can seem unstable, most of all where that element is among its competing phases.", "r²SCAN can give a metal moments that are too large, or that the real one lacks, and can choose the wrong order."], "caution": "The crystal's structure or ground state is in some doubt; see the notes after the results.", "values": {"filled_shells": {"Hf 5d": {"electrons_per_atom": 3.2, "centre_eV": -2.28, "lower_mark_eV": -4.1, "upper_mark_eV": -0.8}, "Mn 3d": {"electrons_per_atom": 6.0, "centre_eV": -1.18, "lower_mark_eV": -2.8, "upper_mark_eV": -0.5}, "Co 3d": {"electrons_per_atom": 7.8, "centre_eV": -2.25, "lower_mark_eV": -3.5, "upper_mark_eV": -1.0}}, "states_at_the_fermi_level_per_eV_per_atom": 0.35, "mean_states_per_eV_per_atom_in_ranges_from_the_fermi_level": {"−1.5 to 0 eV": 1.46, "−0.3 to 0 eV": 0.28, "0 to 0.3 eV": 0.48, "0 to 1.5 eV": 0.59}, "shares_at_the_fermi_level_percent": {"Mn 3d": 33, "Hf 5d": 32, "Co 3d": 12, "the rest": 22}, "states_at_the_fermi_level_per_eV_per_atom_of_its_element": {"Hf 5d": 0.23, "Mn 3d": 0.47, "Co 3d": 0.17}}, "structure": {"cell": {"a": 6.289}, "sites": [["Hf", "8c", 0.25, 0.25, 0.25], ["Mn", "4a", 0, 0, 0], ["Co", "4b", 0.5, 0.5, 0.5]], "relaxed_in": "r²SCAN", "starting_structure": "a calculated one from the Alexandria database"}, "ground_state": {"method": "r²SCAN", "program": "our DFT code", "energy_above_hull_meV_per_atom": 85, "magnetic_order": "antiferromagnetic"}, "notes_on_the_results": {"notes": ["Within 1.5 eV of the Fermi level the density of states, per eV and atom and averaged over about 0.1 eV, is highest (2.67) at −1.00 eV. It stays above half of that from −1.43 to −0.53 eV. Within 1.5 eV of the Fermi level it is lowest (0.26) at −0.15 eV.", "The remaining notes are on the crystal's structure and ground state.", "Another structure of this formula, one from Alexandria in space group P4/mmm, lies 19 meV per atom below the crystal."]}, "run_times": {"this_property": ["Our DFT code, r²SCAN single point with density of states (8 atoms, 384 k-points, 2,475-point k-mesh for the density of states, spin-polarised): 20 s on 16 vCPUs (AMD EPYC)."]}}